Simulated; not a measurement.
{"formula": "ZrTi3Cu2", "space_group": "P4mm", "property": "surface energy and work function", "of": {"face": "(0 0 1)", "terminations": ["Cu, with Ti at 1.55 Å beneath it as cut", "Zr, with Ti at 2.09 Å beneath it as cut"]}, "method": {"name": "r²SCAN on a slab", "program": "dft", "known_error": "In our r²SCAN tests, work functions were 0.2 eV too low on average and up to 0.7 (37 faces of 16 crystals), and five elements' mean surface energies within 21% of measurement; compounds' are untested."}, "notes": ["The surface stress is rough: in our test on one face of a metal, it went from 0.8 to 1.9 N/m with the mesh and the thickness.", "The cut breaks 44.1 Zr–Cu (2.92 Å) and 11.0 Zr–Ti (3.54 Å) bonds per nm², for the two new faces together.", "The slab's two sides differ, so its energy and stress are their means, and any pair of numbers is in the order of the terminations.", "The slab is bare and stoichiometric. A learned potential (PET-OMat) chose its cut and starting positions, from which r²SCAN relaxed it, with its middle held. A reconstruction may have been missed, and no other thickness was tried."], "structure": {"cell": {"a": 3.01, "c": 10.715}, "sites": [["Zr", "1a", 0, 0, 0], ["Ti", "1a", 0, 0, 0.3302], ["Ti", "1b", 0.5, 0.5, 0.4993], ["Ti", "1b", 0.5, 0.5, 0.805], ["Cu", "1a", 0, 0, 0.6527], ["Cu", "1b", 0.5, 0.5, 0.1859]], "relaxed_in": "r²SCAN", "starting_structure": "a calculated one from the Open Quantum Materials Database", "slab": {"atoms": 6, "thickness_A": 10.7, "surface_cell": {"a": 3.01, "b": 3.01, "gamma": 90.0}}}, "values": {"mean_surface_energy_J_per_m2": 1.79, "work_function_eV": [4.39, 4.0], "mean_tensile_surface_stress_averaged_over_directions_N_per_m": 1.5, "outer_atoms_move_out_from_slab_middle_A": [{"Cu": 0.0}, {"Zr": -0.14}]}, "ground_state": {"method": "r²SCAN", "program": "dft", "energy_above_hull_meV_per_atom": 16, "magnetic_order": "none"}, "notes_on_the_results": {"notes": ["Another cut of this face gives 1.95 J/m², as the mean of its two sides."]}, "run_times": {"this_property": ["The learned potential PET-OMat, first guess at the structure, which DFT may not use (6 atoms): 9 s on 4 vCPUs (AMD EPYC).", "The learned potential PET-OMat, screening and relaxations of candidate slabs, 3 runs (at most 112 atoms): from 51 s (1 face) to 3.4 min (14 faces) on 16 vCPUs (AMD EPYC), summing to 5.1 min.", "r²SCAN relaxation in a fixed cell, 2 runs (6 atoms, 144 k-points, cell with vacuum): 25 s (4 steps) and 43 s (5 steps) on 4 vCPUs (Intel Xeon).", "r²SCAN relaxation in a fixed cell, 4 runs (cell with vacuum): from 2.2 min to 7.4 min (both of those: 60 atoms, 24 k-points, 6 steps) on 16 vCPUs, summing to 16 min.", "r²SCAN single point, 5 runs (6 atoms): from 22 s (324 k-points, cell with vacuum) to 2.6 min (2,376 k-points) on 4 vCPUs (Intel Xeon), summing to 6.0 min.", "r²SCAN single point, 6 runs: from 27 s (12 atoms, 1,242 k-points) to 3.6 min (60 atoms, 54 k-points, cell with vacuum) on 16 vCPUs, summing to 8.8 min.", "Together these used 8.5 vCPU-hours.", "These runs were for 6 cuts of its faces together."]}}